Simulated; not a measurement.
{"material": "amorphous SiO₂/largely crystalline HfO₂ with an oxide layer of Be, at 3.6×10¹⁴ cations/cm²", "family": "thinner and thicker dipole layers between amorphous silica and largely crystalline hafnia", "design": {"dopant": "Be", "codopant": null, "share": 50, "cations": 4}, "added_cations_1e14_per_cm2": {"Be": 3.63}, "method": "Learned potentials made this structure. NEP89 quenched the two films, and PET-MAD relaxed them, and then, with every mass set to 25 u, melted the middle of the stack at 5000 K, held it at 3200 K for 4.5 ps, cooled it to 1400 K in 9 ps and then to 100 K, and relaxed it. r²SCAN at 500 eV (PAW, Γ point, dipole correction) then relaxed it for up to 12 steps, towards 0.12 eV/Å. Atoms tagged 0 stayed where the potentials put them, and those tagged 2 moved as one body. The undoped stacks' and crystalline oxides' values were calculated beforehand in the DFT code, with the same PAW files. A threshold shift is the vacuum step of a blank, which is the same stack with a layer of HfO₂, less this stack's. The blank's layer has as many cations as this one. What HSE06 adds to the blank is taken from a blank with eight. No cell was tested for whether bonds still join the silica to the hafnia.", "check_against_measurements": "At this dose the method failed its check. With La, Al and Y, mean shifts from the blank were 0.165 V off, where predicting no shift gives 0.166, though the three came out in the measured order. From the stack with no layer, which wasn't the check's zero, they were 0.05 V off. The measured values were interpolated or scaled from other doses, and the other elements and quantities are unchecked at this one. No measured shift was compared for Be.", "limits": "There is no silicon channel, gate metal or fixed charge, and the layer was put at the interface by hand. The potentials have no explicit long-range electrostatics. PET-MAD's energies favour large dipoles more than r²SCAN's do, so it probably exaggerates differences between layers. The slab's free faces can set its gap. The melt's height is fixed by an assumed volume for each oxide, which the added thickness mostly repeats.", "note": "This is one small glass. Its step scatters from glass to glass by 0.6 to 1.2 V, depending on the layer, so only the mean of many is a prediction. A state's shares are as the DFT code divides it among the atoms, and another division would give other shares.", "zero_of_the_shifts": "The blank only adds HfO₂ to HfO₂, which should shift nothing, yet its vacuum step lies 0.21 ± 0.05 V from that of the stack with no layer, for an unknown cause. So the zero of these shifts is unsure by about that much, and those from the blank were mostly more negative than the measured ones.", "threshold_shift_of_all_cells_V": {"mean": 0.007, "standard_error": 0.064, "cells": 128, "mean_from_the_stack_with_no_layer": 0.22}, "r2SCAN": {"vacuum_step_hafnia_less_silica_eV": -1.659, "slab_gap_eV": 4.423, "highest_filled_state_shares": {"O": 0.95, "Si": 0.0, "Hf": 0.05, "Be": 0.0}, "lowest_empty_state_shares": {"O": 0.39, "Si": 0.0, "Hf": 0.61, "Be": 0.0}, "threshold_shift_V": -0.657, "largest_force_left_eV_per_angstrom": 0.518, "dopants": {"Be": {"effective_coordination_number": 3.16, "oxygen_bond_angstrom": 1.573, "share_of_its_oxygens_on_Si": 0.4, "share_of_its_oxygens_on_Hf": 0.7}}, "Si_O_Si_bridges": 43, "oxygens_on_one_Si": 11, "O_O_bonds": 0}, "structure_from_the_learned_potentials": {"cell_angstrom": [10.5, 10.5, 27.0], "elements": "O O Si O Si O O O O O Si Si O O O O O O O Si O O Si O O O O O Si O O O O Si O Si O Si O O Si O O O Si O O O Si O Si Si Si Si Si O O O O O O O O O Si Si Si Si O Si O Si Hf O O O Hf Hf O O O O O O Hf Hf O O O O O O O O O O O O O O O Hf Hf O O Hf Hf O O Hf Hf O O O Hf O O Hf Hf Hf O Hf O O O O O Hf O O Hf Hf O Hf O O O O Hf Hf O O Hf Hf Be Be O Be Be O O O", "tags": "00010011011110000011101100110101000001010110010010111111110011111000000011221221212122212111122122222211211112222122112211212112221121111212111211111111", "positions_angstrom": [[3.497, 2.172, 6.313], [4.709, 10.22, 8.64], [0.591, 2.062, 8.675], [7.576, 2.669, 8.865], [2.102, 1.363, 6.323], [1.678, 7.81, 5.215], [0.715, 2.1, 10.264], [2.758, 3.325, 11.412], [9.574, 1.588, 8.331], [8.072, 1.117, 10.781], [7.091, 3.951, 9.666], [0.156, 6.014, 12.246], [6.301, 3.302, 10.96], [1.025, 2.388, 5.658], [9.637, 4.157, 6.406], [4.038, 8.484, 5.867], [7.383, 0.137, 8.282], [5.687, 0.768, 6.473], [4.598, 8.002, 10.91], [3.14, 4.85, 11.776], [10.439, 6.233, 10.553], [10.448, 8.305, 8.948], [4.507, 1.005, 9.609], [8.1, 4.927, 10.497], [1.365, 6.654, 7.596], [8.922, 6.267, 8.026], [8.147, 7.506, 10.068], [2.304, 7.777, 9.864], [2.509, 8.99, 5.973], [6.393, 6.402, 11.832], [2.26, 10.498, 5.448], [3.045, 1.016, 10.272], [4.19, 7.248, 8.244], [8.236, 1.189, 9.15], [9.948, 6.637, 5.68], [6.011, 10.142, 7.614], [7.526, 5.428, 5.986], [3.775, 7.113, 9.826], [5.747, 3.474, 6.388], [6.409, 9.042, 12.532], [4.978, 2.168, 6.927], [8.906, 6.716, 12.36], [1.811, 5.652, 12.255], [4.911, 2.234, 8.57], [9.001, 5.64, 6.534], [8.076, 7.939, 17.317], [5.216, 6.1, 6.348], [1.629, 1.094, 7.871], [2.043, 1.916, 11.165], [0.963, 3.523, 8.035], [5.542, 7.737, 12.177], [9.537, 7.019, 9.356], [6.701, 1.764, 11.48], [9.339, 4.684, 14.515], [7.86, 6.371, 11.185], [3.734, 5.599, 10.427], [4.304, 4.728, 12.927], [4.52, 2.522, 14.762], [6.573, 4.87, 8.441], [2.074, 9.091, 7.526], [2.795, 7.996, 15.503], [5.506, 0.87, 10.865], [1.553, 1.192, 12.504], [6.683, 1.959, 13.078], [0.587, 0.678, 13.685], [6.244, 4.941, 6.834], [4.938, 7.596, 6.876], [1.471, 7.997, 8.521], [6.199, 8.6, 7.148], [1.042, 6.544, 5.996], [1.518, 5.007, 5.713], [0.704, 3.779, 6.432], [4.454, 6.635, 15.525], [8.563, 6.105, 14.873], [6.403, 6.56, 19.97], [9.903, 4.037, 19.78], [6.238, 4.173, 17.516], [8.153, 5.444, 20.262], [8.149, 9.323, 21.716], [6.816, 0.079, 15.829], [6.403, 4.035, 19.778], [10.494, 4.803, 15.701], [2.903, 6.559, 19.971], [9.778, 10.316, 13.318], [4.652, 5.445, 20.262], [1.151, 0.197, 20.248], [8.156, 6.884, 21.782], [9.508, 2.264, 17.125], [9.902, 1.316, 19.962], [4.937, 7.435, 13.712], [5.756, 4.99, 15.558], [10.053, 4.658, 13.046], [4.672, 5.465, 18.035], [4.65, 9.324, 21.72], [4.653, 6.884, 21.785], [1.151, 5.333, 18.158], [6.4, 9.288, 19.766], [4.651, 4.07, 21.731], [9.903, 6.562, 19.96], [4.65, 1.629, 21.776], [9.903, 9.29, 19.764], [6.403, 8.034, 21.352], [5.692, 3.66, 13.9], [1.512, 10.295, 14.707], [2.903, 9.285, 19.766], [6.102, 9.21, 14.49], [10.083, 4.11, 17.645], [1.463, 2.915, 17.308], [0.063, 1.878, 14.696], [1.152, 5.445, 20.261], [9.903, 8.032, 21.347], [1.153, 4.071, 21.733], [1.152, 1.628, 21.779], [8.165, 4.855, 17.95], [2.903, 8.034, 21.353], [2.902, 1.311, 19.96], [5.051, 0.075, 18.022], [4.829, 1.245, 16.326], [9.903, 2.778, 21.36], [6.402, 2.777, 21.358], [4.449, 2.938, 17.513], [1.02, 1.134, 16.465], [8.151, 4.07, 21.734], [8.336, 8.435, 14.629], [2.901, 4.035, 19.777], [5.654, 8.074, 16.221], [4.429, 10.16, 14.763], [4.651, 0.195, 20.246], [1.148, 6.883, 21.782], [6.402, 1.312, 19.964], [8.384, 1.673, 15.669], [2.922, 4.26, 17.65], [8.152, 1.628, 21.78], [1.235, 6.729, 15.411], [0.801, 10.448, 18.054], [10.353, 7.652, 16.438], [8.153, 10.421, 18.175], [1.151, 9.323, 21.718], [9.739, 9.198, 17.684], [8.152, 0.198, 20.247], [8.254, 3.491, 14.669], [2.932, 0.612, 16.463], [6.549, 9.298, 17.695], [2.902, 2.777, 21.356], [8.988, 7.228, 13.805], [2.937, 9.844, 15.275], [2.821, 5.432, 15.912], [9.317, 9.622, 14.571], [8.653, 7.362, 15.962], [0.297, 7.061, 13.65], [9.578, 10.352, 15.959], [6.745, 2.467, 16.579]]}, "structure_after_r2SCAN": {"cell_angstrom": [10.5, 10.5, 27.0], "elements": "O O Si O Si O O O O O Si Si O O O O O O O Si O O Si O O O O O Si O O O O Si O Si O Si O O Si O O O Si O O O Si O Si Si Si Si Si O O O O O O O O O Si Si Si Si O Si O Si Hf O O O Hf Hf O O O O O O Hf Hf O O O O O O O O O O O O O O O Hf Hf O O Hf Hf O O Hf Hf O O O Hf O O Hf Hf Hf O Hf O O O O O Hf O O Hf Hf O Hf O O O O Hf Hf O O Hf Hf Be Be O Be Be O O O", "tags": "00010011011110000011101100110101000001010110010010111111110011111000000011221221212122212111122122222211211112222122112211212112221121111212111211111111", "positions_angstrom": [[3.497, 2.172, 6.313], [4.709, 10.22, 8.64], [0.591, 2.062, 8.675], [7.546, 2.673, 8.983], [2.102, 1.363, 6.323], [1.678, 7.81, 5.215], [0.742, 2.105, 10.256], [2.754, 3.309, 11.463], [9.574, 1.588, 8.331], [8.182, 1.025, 10.762], [7.077, 3.985, 9.739], [0.149, 6.16, 12.135], [6.496, 3.282, 11.224], [1.025, 2.388, 5.658], [9.637, 4.157, 6.406], [4.038, 8.484, 5.867], [7.383, 0.137, 8.282], [5.687, 0.768, 6.473], [4.577, 7.796, 10.866], [3.051, 4.877, 11.62], [10.372, 6.27, 10.466], [10.448, 8.305, 8.948], [4.561, 1.006, 9.613], [8.047, 5.022, 10.505], [1.365, 6.654, 7.596], [8.922, 6.267, 8.026], [8.055, 7.56, 9.959], [2.288, 7.779, 9.867], [2.509, 8.99, 5.973], [6.437, 6.398, 11.938], [2.26, 10.498, 5.448], [3.1, 1.035, 10.241], [4.19, 7.248, 8.244], [8.236, 1.189, 9.15], [9.948, 6.637, 5.68], [6.011, 10.142, 7.614], [7.526, 5.428, 5.986], [3.705, 7.026, 9.764], [5.747, 3.474, 6.388], [6.305, 9.045, 12.332], [4.978, 2.168, 6.927], [8.917, 6.994, 12.221], [1.751, 5.691, 12.085], [4.911, 2.234, 8.57], [9.001, 5.64, 6.534], [7.923, 8.257, 17.118], [5.216, 6.1, 6.348], [1.629, 1.094, 7.871], [2.082, 1.906, 11.127], [0.963, 3.523, 8.035], [5.466, 7.69, 12.164], [9.489, 7.068, 9.314], [6.866, 1.629, 11.551], [9.18, 4.914, 14.228], [7.839, 6.493, 11.146], [3.576, 5.471, 10.174], [4.281, 4.997, 12.65], [4.823, 2.739, 14.27], [6.573, 4.87, 8.441], [2.074, 9.091, 7.526], [2.66, 8.018, 15.544], [5.585, 0.928, 10.856], [1.633, 1.07, 12.402], [7.04, 1.526, 13.14], [0.479, 0.675, 13.43], [6.244, 4.941, 6.834], [4.938, 7.596, 6.876], [1.471, 7.997, 8.521], [6.199, 8.6, 7.148], [1.042, 6.544, 5.996], [1.518, 5.007, 5.713], [0.704, 3.779, 6.432], [4.299, 6.835, 15.561], [8.426, 6.317, 14.668], [6.269, 6.96, 19.583], [9.769, 4.437, 19.393], [6.153, 4.478, 17.14], [8.019, 5.845, 19.875], [8.014, 9.724, 21.329], [6.618, 0.346, 15.561], [6.269, 4.436, 19.391], [10.338, 4.938, 15.387], [2.768, 6.959, 19.585], [9.781, 10.222, 13.0], [4.518, 5.846, 19.875], [1.017, 0.597, 19.861], [8.022, 7.285, 21.395], [9.356, 2.603, 16.585], [9.768, 1.716, 19.575], [4.81, 7.572, 13.654], [5.715, 5.245, 15.242], [9.9, 4.826, 12.785], [4.517, 5.862, 17.574], [4.516, 9.725, 21.333], [4.518, 7.284, 21.398], [1.022, 5.724, 17.682], [6.266, 9.688, 19.38], [4.517, 4.471, 21.344], [9.769, 6.962, 19.573], [4.516, 2.029, 21.39], [9.769, 9.691, 19.378], [6.269, 8.434, 20.966], [5.803, 4.104, 13.53], [1.312, 10.435, 14.636], [2.768, 9.686, 19.379], [5.89, 9.446, 14.236], [9.922, 4.358, 17.316], [1.221, 3.181, 17.21], [-0.117, 1.999, 14.216], [1.017, 5.845, 19.874], [9.769, 8.433, 20.96], [1.019, 4.471, 21.346], [1.018, 2.028, 21.392], [8.038, 5.195, 17.594], [2.768, 8.434, 20.966], [2.767, 1.712, 19.574], [4.847, 0.432, 17.651], [4.766, 1.619, 15.97], [9.768, 3.178, 20.973], [6.268, 3.178, 20.971], [4.38, 3.275, 17.168], [0.745, 1.528, 16.11], [8.017, 4.471, 21.348], [8.145, 8.636, 14.43], [2.766, 4.435, 19.39], [5.535, 8.387, 15.996], [4.232, 10.426, 14.515], [4.516, 0.596, 19.859], [1.013, 7.284, 21.395], [6.268, 1.712, 19.577], [8.114, 1.866, 15.157], [2.761, 4.447, 17.286], [8.018, 2.029, 21.394], [1.113, 6.836, 15.36], [0.684, 10.788, 17.65], [10.146, 7.915, 16.166], [8.032, 10.794, 17.816], [1.017, 9.724, 21.332], [9.596, 9.528, 17.321], [8.018, 0.599, 19.86], [8.013, 3.779, 14.223], [2.773, 1.372, 15.927], [6.408, 9.667, 17.35], [2.768, 3.178, 20.969], [8.802, 7.453, 13.646], [2.785, 10.546, 14.987], [2.708, 5.448, 15.541], [9.179, 9.757, 14.276], [8.514, 7.618, 15.787], [0.351, 7.13, 13.532], [9.333, 10.632, 15.586], [6.682, 2.757, 16.297]]}, "run_times": ["melt and quench of 2 cells with the learned potential PET-MAD, 64 runs (152 atoms): 2,042 to 4,110 s each on 4 vCPUs (AMD EPYC, Intel Xeon).", "r²SCAN relaxation, 128 runs (152 atoms): 95 to 919 s each on 16 vCPUs (AMD EPYC, Intel Xeon).", "HSE06 single point, 4 runs (152 atoms): 384 to 696 s each on 16 vCPUs (AMD EPYC, Intel Xeon)."]}